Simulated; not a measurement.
{"title": "the first reaction of H• near the Ge–Ge chain bond of (*Ge)(*GeH)₂GeH, on Ge(110), with one H on each top Ge atom", "sort": "an etchant's first reaction at a bond", "process": "chemical etching, by neutral molecules or atoms in a vacuum, with no ions, light or solvent", "equation": "the surface + H(g) → H (on the site's own Ge49), with the surface's Ge45–Ge49 parted", "notation": "A star marks an atom that is bound to the rest of the solid, a dot a dangling bond, and (g) one molecule or atom in the gas.", "surface": "Ge(110), with one H on each top Ge atom.", "molecules": ["H, hydrogen atom"], "method": {"slab": "The slab was cut from the bulk crystal, with 5 atomic layers and an H-capped back. The lowest layer and its H are held. For this record DFT relaxed all but the 24 held atoms of the slab's 84 (Ge₆₀H₂₄), in a periodic cell of 12.00 by 11.31 Å at 90° (1.36 nm²) that is 25 Å high. The cell's sides and the held atoms' places were set beforehand, with our DFT code, another plane-wave PAW code.", "dft": "Plane-wave PAW DFT in VASP 6.6.1, with a cutoff of 500 eV, a 2×2 mesh of k-points shifted from Γ by 0.5 and 0.5 of a step, Gaussian smearing of 0.01 eV and a dipole correction. Each gas is one molecule in a box, at the same cutoff. The PAW datasets are VASP's Ge_GW, Ge_d and H_GW, whose projectors are applied in real space on slabs. Of an element's two, the one with the d shell as valence is for its atoms in the bonds that the search named, those that leave, those bound to N, O or F before the step, and a gas's. Structures were converged on r²SCAN+rVV10's own forces, to 0.045 eV/Å unless a doubt says otherwise, by our optimiser, in which a learned potential only chooses the next point. Each energy is then a single point from a fresh start, with its total moment held at a whole number. Where a closed shell on a slab had orbitals that polarise easily, or a narrow gap, a start with opposed moments was tried too, and a triplet if that won, if the gap was narrow or, in r²SCAN+rVV10, if one atom had filled and empty levels close together. A molecule with a small gap was tried at other total moments. Other methods began from r²SCAN+rVV10's moments, and on a slab kept an open shell's total. The lowest state is given, and that search can miss a lower one. The values in HSE06-D3(BJ), rev-vdW-DF2 and RPBE are such single points on r²SCAN+rVV10's structures, and not those methods' own minima or saddles. RPBE has no dispersion term, so can put a state that dispersion binds, as it does a large adsorbed molecule, far too high. Short launches in RPBE start each run, seed its spins, and print the charges of r²SCAN+rVV10's orbitals, which they then hold still. Their energies and forces, of which VASP can warn, aren't used. HSE06's exact exchange is on VASP's coarser grid (PRECFOCK = Fast), which by an estimate puts about 1% of such cases off by 0.02 to 0.05 eV, or over 10% of a small value.", "search": "Paths were searched with the potential PET-MAD (PET-MAD-S 1.6, learned from r²SCAN without spin), with D3(BJ) added. From 3 choices of reacting atoms it relaxed 80 poses with the bonds half made, tried to climb from 4 of them to saddles, and drove the bonds from 10 other starts, and found 10 paths, repeats included. The choices were of these sorts: at the reacting atom; at its neighbour. One of the lowest paths was then tried in DFT. A lower path, or another reaction altogether, may exist. Any barrier between the gas and the path's start wasn't searched for in DFT. Beside those counts, a second search from 25 new starts, with another learned potential, offered DFT one further path. Paths that begin after some other reaction were refused.", "clusters": "A value “on a cluster” is the slab's in HSE06-D3(BJ), plus the named method's less HSE06-D3(BJ)'s on H17Ge7, which is cut from each structure around the reacting atoms, with H on its 13 cut bonds. A gas is its own cluster. Those runs are PySCF's, all-electron and scalar-relativistic (X2C), with density fitting and no counterpoise correction. The functionals are in x2c-TZVPPall with added diffuse functions, and the VV10 and rVV10 terms are evaluated on densities that were converged without them. Whatever the cluster leaves out, such as most of a molecule's binding by dispersion, stays the hybrid's. As a test of the cut, the change from r²SCAN+rVV10 to HSE06-D3(BJ) in the reaction energy differs by 0.01 eV between cluster and slab, or 1% of that value. In six steps of deposition, ωB97M-V's values on a cluster lay a mean 0.07 eV (6%) from its values on the whole slab in our DFT code, mostly binding more, and 0.19 eV (25%) for one adsorption.", "zero_point_terms": "They are harmonic, from the vibrations of 8 atoms at and around the reacting bonds, with all the others held. DFT's are from central differences of 0.03 Å, which soften the turning of an X–H, so that a free H₂'s or HF's reads up to about 200i cm⁻¹. "}, "known_errors": ["For five abstractions of H from silanes and germane by H or Br atoms in the gas, whose measured activation energies are 0.03 to 0.22 eV, r²SCAN+rVV10 and HSE06-D3(BJ) gave no barrier, and CCSD(T) on r²SCAN+rVV10's paths was 67% too low, so all missed our mark. The highest step of one atom's removal didn't predict the measured activation energies of eight whole etches of Si and SiO₂, and missed our mark. Three of those, all by halogens or their atoms, had a stage for which no path to a stable product was found, and the other five were off by 0.8 eV on average (about 80%). These checks, and any counts of repeated searches, are from calculations in our DFT code, another code. The quickest 26 of 28 steps that were searched afresh in both codes had the same sort of outcome, though in one a search found only a part of the path. Their r²SCAN+rVV10 barriers and other energies differed by a mean 0.018 eV (under 2%), and by at most 0.05 eV but for two reaction energies (0.13 and 0.28 eV), whose searches probably found different products. The other 2 weren't compared.", "In a random 44 steps with a whole barrier, a harder search from another seed moved that by a mean 0.04 eV (3%), and lowered no highest saddle by over 0.05 eV, but in two it found only a barrier 0.3 or 0.5 eV (5 or 48%) higher. Of eight with a partial or stray path, it lowered one by 1.05 eV (75% of those barriers' mean). Of 11 with no barrier, it gave a saddle in one. ", "Energies are electronic ones, extrapolated to no smearing, with no zero-point, thermal or entropy terms and no spin–orbit coupling. They hold for this slab and coverage, and the slab's size wasn't varied for this case.", "Only this bond was searched, so the etchant may react more easily at another. "], "doubts": ["Semilocal DFT spreads an unpaired electron too widely, which usually lowers a radical's barriers, and can remove them.", "Some of these results are doubtful; see the notes after them."], "reacting_bonds": {"mechanism_searched": "A search for the cleavage of just this bond found no path from the whole etchant and surface. So this one asked only for the radical's binding to either of its atoms, and the equation tells what followed.", "how_the_search_began": "at the reacting atom", "bonds_to_form": ["Ge49–H85"]}, "outcome": "No barrier was found along this path. DFT followed it downhill to the reacted state. It starts 0.07 eV below the reactants apart, with the gas's nearest atom 2.5 Å from one of the surface's.", "values": [{"quantity": "barrier from the path's start to its end", "definition": "No saddle was found, in r²SCAN+rVV10. The other methods didn't test that.", "eV": {"r²SCAN+rVV10": 0.0}}, {"quantity": "reaction energy", "definition": "The energy of the path's end less that of the reactants apart. It's negative where the step releases energy. The product is the minimum in which this path ends, and may not be the lowest.", "eV": {"r²SCAN+rVV10": -1.01, "HSE06-D3(BJ)": -0.91, "rev-vdW-DF2": -1.19, "RPBE": -1.08, "ωB97M-V on a cluster": -1.02}, "agreement": "The slab's 3 methods with dispersion agree on the sign, and span 0.28 eV, or 28% of r²SCAN+rVV10's value. RPBE, without dispersion, has the same sign as r²SCAN+rVV10.", "zero_point_term_to_add_eV": {"r²SCAN+rVV10": 0.19}}], "states": {"about": "All of these are r²SCAN+rVV10's, unless a key names another method. An atom's number is its place in the cell, and a bonded neighbour is any atom within about 1.3 times the sum of the covalent radii, which at a saddle can be a mere contact. Energies count from the surface before the step, with any arriving gas far away. Stiff vibrations are the harmonic ones above 1300 cm⁻¹, of the atoms around the reacting bonds alone. An atom's moment is that within its Voronoi cell. A slab's gap and edges are those of the whole thin slab at its k-points, surface states and underside included, so they aren't the material's own. Those points omit Γ, so they can overstate even the slab's gap, and serve only to compare states. The dipole is the whole cell's, and is positive where its positive end is on top. Bader's charges are left out where their basins were doubtful, and on a slab with covalent bonds between like atoms, where their signs can mislead. Hirshfeld's are on another scale, and are usually several times smaller. ", "in_order": [{"state": "the surface before the step", "is": "a minimum", "stiff_vibrations_per_cm": [2039, 2039, 2044], "bonded_neighbours_Å": {"Ge49": "H73 1.54, Ge55 2.43, Ge57 2.43, Ge45 2.44"}, "hirshfeld_charges_e": {"Ge49": 0.06}, "gap_eV": {"r²SCAN+rVV10": 2.13, "HSE06-D3(BJ)": 2.47}, "band_edges_from_the_vacuum_eV": {"r²SCAN+rVV10": {"highest_filled": -4.97, "lowest_empty": -2.84}, "HSE06-D3(BJ)": {"highest_filled": -5.13, "lowest_empty": -2.66}}, "dipole_e_Å": 0.0}, {"state": "the arriving gas", "is": "an atom of H", "bonded_neighbours_Å": {"H85": "none"}, "hirshfeld_charges_e": {"H85": 0.0}, "moments_muB": {"molecule": 1.0, "H85": 1.0}}, {"state": "the path's start", "is": "no minimum, but the point from which DFT's free relaxation began, as the potential's search placed it", "energy_eV": -0.07, "lengths_Å": {"Ge49–H85": 3.23}}, {"state": "the path's end", "is": "a minimum", "energy_eV": -1.01, "lengths_Å": {"Ge49–H85": 1.54}, "stiff_vibrations_per_cm": [2032, 2033, 2058, 2094], "bonded_neighbours_Å": {"Ge49": "H73 1.53, H85 1.54, Ge57 2.44, Ge55 2.44", "H85": "Ge49 1.54"}, "hirshfeld_charges_e": {"Ge49": 0.11, "H85": -0.06}, "moments_muB": {"cell": 1.0, "Ge45": 0.53}, "gap_eV": {"r²SCAN+rVV10": 0.83, "HSE06-D3(BJ)": 1.16}, "dipole_e_Å": -0.05, "other_bonds_since_the_reactants": "Ge45–Ge49 parted"}]}, "structures": {"about": "Positions in Å of the reacting groups and the atoms that hold them, with the vacuum along +z. The minima and saddles are r²SCAN+rVV10's. The slab is periodic in its plane, so two bonded atoms may be printed a cell apart.", "the path's start": "Ge45 6.00 0.00 13.23; Ge49 6.00 1.43 15.21; Ge55 4.00 2.81 15.21; Ge57 7.99 2.82 15.21; H73 6.00 0.54 16.47; H85 6.32 2.12 18.35", "the path's end": "Ge45 6.00 -0.01 13.20; Ge49 6.00 2.05 16.23; Ge55 3.93 2.95 15.32; Ge57 8.08 2.95 15.32; H73 6.00 0.52 16.20; H85 6.00 2.46 17.72"}, "notes_on_the_results": {"doubts": ["By the path's end, Ge45–Ge49 parted too. The search didn't ask for that, and the energies include it."]}, "run_times": ["search for the step's paths with the learned potential PET-MAD and D3(BJ), 2 runs (85 atoms): 230 to 984 s each on 16 vCPUs (AMD EPYC, Intel Xeon).", "starts for a second search with the learned potential PET-MAD and D3(BJ), 2 runs (85 atoms): 84 to 163 s each on 8 vCPUs (AMD EPYC, Intel Xeon).", "searches for saddles and their ends with a learned potential, and not DFT, 2 runs (85 atoms): 14 to 53 s each on one shared H100.", "search for the lowest product with the learned potential PET-MAD and D3(BJ) (85 atoms): 163 s on 16 vCPUs (AMD EPYC).", "single points on a second search's paths with the learned potential PET-MAD and D3(BJ) (85 atoms): 32 s on 4 vCPUs (AMD EPYC).", "single points of a molecule or a capped cluster in HSE06-D3(BJ), ωB97M-V, r²SCAN+rVV10, in a triple-zeta basis, in PySCF, 2 runs (23 to 24 atoms): 187 to 641 s each on 16 vCPUs (AMD EPYC, Intel Xeon).", "single points of a molecule or a capped cluster in HSE06-D3(BJ), ωB97M-V, r²SCAN+rVV10, in a triple-zeta basis, in PySCF (1 atoms): 7 s on 8 vCPUs (Intel Xeon).", "search for open lines to the bond with the learned potential PET-MAD and D3(BJ) (85 atoms): 191 s on 16 vCPUs (AMD EPYC).", "search for an intact product with the learned potential PET-MAD and D3(BJ) (85 atoms): 257 s on 16 vCPUs (AMD EPYC)."]}